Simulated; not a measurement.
{"formula": "Tl3AmS3", "space_group": "P2_1/m", "property": "plasma frequency and Fermi velocity", "method": {"name": "r²SCAN+rVV10", "program": "The DFT code and BoltzTraP2 26.3.1", "known_error": "In our tests on 28 metals, its plasma frequencies missed the measured ones by 13% in the median and were mostly too high, most of all in the magnets Fe and FeSn, at 1.7 and 2.6 times the measured."}, "notes": ["BoltzTraP2 interpolated the bands from 384 irreducible k-points. The sums over the Fermi surface are at 300 K, without spin–orbit coupling. The plasma frequency is Drude's, unscreened. All electrons are taken to have one mean free path λ, which isn't calculated. Correlations that make electrons heavier are left out.", "In reality an actinide's 5f bands are much changed by spin–orbit coupling and by correlation, which are left out, so these figures are only a rough guide wherever those bands reach the Fermi level.", "These are the figures of the magnetic order that is given, and can change much with that order.", "The remaining notes are on the crystal's structure and ground state.", "Nearly all the compounds of Am from which the hull is built are copies of like elements' compounds, so a missing competing phase is likelier than usual.", "A partly filled 5f shell has several states in r²SCAN, and a calculation can end in one that is up to 0.1 eV per atom above the lowest, with another gap and another ranking of the magnetic orders. In our tests against measurement, r²SCAN bound trivalent americium too weakly, by about 0.8 eV for each Am atom, and tetravalent by 0.4. So it can make americium divalent where it really isn't.", "The ground state's moments on americium are the spins alone, without the orbital moments that spin–orbit coupling brings. In trivalent americium, the usual kind, the orbital moment cancels the spin, so americium may really have no moment.", "r²SCAN puts the filled 5f levels of americium too high and the empty ones too low, which can close a gap, and then makes its magnetic order unreliable.", "r²SCAN+rVV10 can give a metal moments that are too large, or that the real one lacks, and can choose the wrong order."], "caution": "Some of these results are doubtful; see the notes after them.", "structure": {"cell": {"a": 8.516, "b": 4.103, "c": 11.742, "beta": 96.66}, "sites": [["Tl", "2e", 0.1089, 0.25, 0.3538], ["Tl", "2e", 0.1745, 0.25, 0.857], ["Tl", "2e", 0.6621, 0.25, 0.8818], ["Am", "2e", 0.615, 0.25, 0.3824], ["S", "2e", 0.1644, 0.25, 0.6057], ["S", "2e", 0.5829, 0.25, 0.1453], ["S", "2e", 0.6058, 0.25, 0.6176]], "relaxed_in": "r²SCAN+rVV10", "starting_structure": "a guess, made by putting other elements into another crystal's structure, with its cell estimated from like compounds, by learned potentials and a fit to DFT's volumes"}, "values": {"plasma_frequency_eV": 1.04, "rms_fermi_velocity_1e5_m_per_s": 1.76, "resistivity_times_mean_free_path_1e-16_ohm_m2": 89.5, "lowest_plasma_frequency_eV": 0.37, "highest_plasma_frequency_eV": 1.7, "resistivity_times_mean_free_path_along_best_axis_1e-16_ohm_m2": 34.9, "resistivity_times_mean_free_path_along_worst_axis_1e-16_ohm_m2": 458, "spin_polarisation_of_current_percent": 100}, "ground_state": {"method": "r²SCAN+rVV10", "program": "dft", "energy_above_hull_meV_per_atom": 4, "magnetic_order": "ferromagnetic", "kind_of_order_is_decided_in_this_method": false}, "notes_on_the_results": {"notes": ["The plasma frequency is 1.70 eV along b, 0.44 at 18° from a and 0.37 at 18° from the normal to the ab plane, with a root mean square of 1.04.", "The resistivity times λ is 34.9 × 10⁻¹⁶ Ω m² along b, 370 along [10−1] and 458 at 18° from [101], with a harmonic mean of 89.5.", "The mean plasma frequency is 1.04 eV for the majority spin and 0.00 eV for the minority spin, which add in squares. In these sums the two spins have 0.39 and 0.00 states per eV and atom. With one relaxation time, the current's spin polarisation is 100%, in favour of the majority spin.", "Its free electrons move almost only along one direction. Such a metal often opens a gap by a Peierls distortion, which needs a larger cell or less symmetry than the relaxation allows.", "The remaining notes are on the crystal's structure and ground state.", "The magnetic order is undecided, since the lowest states are too close to rank with confidence."]}, "run_times": {"this_property": ["r²SCAN+rVV10 single point with band energies, 5 runs (14 atoms, 240 k-points, spin-polarised): from 3.3 min (bands at 156 k-points) to 5.2 min (bands at 320 k-points) on 16 vCPUs (Intel Xeon), summing to 21 min.", "BoltzTraP2, band interpolation and Boltzmann transport, 3 runs (14 atoms, 6 bands): from 2 s (59 irreducible k-points) to 3 s (384 irreducible k-points) on 4 vCPUs (AMD EPYC), summing to 7 s.", "Together these used 5.5 vCPU-hours."]}}